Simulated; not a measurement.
{"formula": "Zr2WO4(PO4)2", "space_group": "Pbcn", "property": "large polarons", "method": {"name": "r²SCAN, by Fröhlich's model and Feynman's solution of it, from the band masses, the Born charges and the vibrations at Γ", "program": "dft", "known_error": "In our tests on six simple semiconductors and halides, the electrons' coupling lay within 20% of the value that follows from measurements in five (listed by Devreese, arXiv:cond-mat/0004497) and was half of it in CuCl (whose measured phonon we took from memory), and holes, edges of d or f bands and compounds of Pb, Bi or Po weren't tested."}, "notes": ["Spin–orbit coupling is left out. Where an edge is made of the levels of W, other than s levels, it can change that carrier's mass severalfold, and the other values change with the mass.", "Masses are in electron masses, at the polar phonons' energy from each band edge, and α is the Fröhlich coupling. The model leaves out short-range forces, which can trap a carrier whatever its α.", "Here k is in the reciprocal vectors of the cell that is given.", "The remaining notes are on the crystal's structure and ground state.", "In a wide-gap oxide of Ti, V, Nb, Ta, Mo or W, the gap in r²SCAN is typically 0 to 15% below the measured edge of absorption, by our tests."], "structure": {"cell": {"a": 12.385, "b": 9.23, "c": 9.407}, "sites": [["Zr", "8d", 0.1307, 0.226, 0.0479], ["W", "4c", 0, 0.5384, 0.25], ["P", "8d", 0.1433, 0.1169, 0.3947], ["O", "8d", 0.0279, 0.1698, 0.4168], ["O", "8d", 0.0701, 0.3503, 0.8727], ["O", "8d", 0.0939, 0.4263, 0.1602], ["O", "8d", 0.1517, 0.0449, 0.9289], ["O", "8d", 0.1764, 0.1412, 0.239], ["O", "8d", 0.2192, 0.2008, 0.4935]], "relaxed_in": "r²SCAN", "starting_structure": "a calculated one from the Materials Project"}, "values": {"electron_frohlich_coupling": 7.37, "electron_polaron_binding_meV": null, "electron_polaron_mass_m_e": null, "hole_frohlich_coupling": null, "hole_polaron_binding_meV": null, "hole_polaron_mass_m_e": null, "mean_longitudinal_polar_phonon_meV": 78}, "ground_state": {"method": "r²SCAN", "program": "dft", "energy_above_hull_meV_per_atom": 5, "magnetic_order": "none"}, "notes_on_the_results": {"notes": ["ε∞ is 3.04 and ε₀ is 8.76, and 1/ε∞ − 1/ε₀, as a mean over directions, is 0.215. The longitudinal polar modes that screen most lie between 45 and 148 meV. One mean stands for them only roughly.", "Electrons, at a point near k = (0, 0.33, 0): the conductivity mass is 3.4, and α uses ⟨√m⟩² = 6.2, over 2 bands. Summed over the polar modes, α is 7.37, and with a mean phonon of 78 meV the length √(ħ/2mω) is 2.8 Å. The polaron is bound by 677 meV, and its mass is 1300. With the band's anisotropy, the coupling is taken to add to the polaron's mass as α = 12.74 would in a round band. The bands' mixing, which is left out, would make the polaron heavier. By direction and band, the masses run from about 1.2 to 100 or more, so one mass stands for them only roughly. The polaron's binding and mass count as no value, since so strongly coupled a carrier may well trap itself and hop, which a large polaron's model doesn't describe. At Γ the conduction bands are within 0.02 eV of this edge, which a parabola with that conductivity mass wouldn't be, so the electrons' values are rough.", "Holes, at Γ: the conductivity mass is 3.8, and α uses ⟨√m⟩² = 11. Summed over the polar modes, α is 10.05, and with a mean phonon of 78 meV the length √(ħ/2mω) is 2.1 Å. The polaron is bound by 1050 meV, and its mass is 76. With the band's anisotropy, the coupling is taken to add to the polaron's mass as α = 7.42 would in a round band. By direction and band, the masses run from about 5.0 to 31 or more, so one mass stands for them only roughly. The polaron's binding and mass are unsure, since so strongly coupled a carrier may well trap itself and hop, which a large polaron's model doesn't describe. None of these numbers for the holes counts as a value, since in some directions their band turns back short of the energy at which its mass is fitted, which can make the conductivity mass several times too light, and since in r²SCAN another valley at the zone-boundary point k = (0.5, 0.5, 0), or a flat stretch of the band, lies within 0.05 eV of their edge, and the model leaves that out."]}, "run_times": {"this_property": ["r²SCAN DFPT Γ-point phonons, permittivity and Born charges with their ground state (68 atoms, 8 k-points, further k-points of its own for the field's response): 4.9 min on 16 vCPUs (AMD EPYC).", "r²SCAN single point with band energies, 5 runs (68 atoms, 8 k-points): from 18 s (bands at 14 k-points) to 2.5 min (bands at 56 k-points) on 16 vCPUs, summing to 4.8 min.", "Together these used 2.6 vCPU-hours."]}}